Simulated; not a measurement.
{"formula": "Ca10V6O25", "space_group": "P-6", "property": "effective masses", "method": {"name": "r²SCAN without spin–orbit coupling or phonons, as the bare bands' conductivity masses, averaged over each edge's carriers at 300 K", "program": "The DFT code and BoltzTraP2 26.3.1"}, "notes": ["A carrier's mass is the harmonic mean over directions.", "The distance to the next band is the least at one k-point, among the states within 0.1 eV of the edge.", "A density-of-states mass gives the effective density of states at 300 K, and can lie under the conductivity mass where a band isn't parabolic.", "Values are capped at 50 mₑ. A heavier mass is only rough, and the interpolation's noise can make it far too light.", "The remaining notes are on the crystal's structure and ground state.", "In our tests on thirteen oxides of pentavalent V, the gap in r²SCAN was from 13% narrower than the measured one to 30% wider, and more often wider."], "caution": "Some of these results are doubtful; see the notes after them.", "values": {"electron_mass_mₑ": 26, "electron_masses_by_direction_mₑ": {"in the ab plane": "over 50", "along c": 11}, "electron_density_of_states_mass_mₑ": 14, "effective_density_of_conduction_states_at_300_K_per_cm3": 1.3e+21, "conduction_bottom_at": "A", "distance_to_the_next_conduction_band_eV": 0.02, "hole_mass_mₑ": 34, "hole_masses_by_direction_mₑ": {"in the ab plane": "over 50", "along c": 12}, "hole_density_of_states_mass_mₑ": 15, "effective_density_of_valence_states_at_300_K_per_cm3": 1.4e+21, "valence_top_at": "M", "distance_to_the_next_valence_band_eV": 0.18}, "structure": {"cell": {"a": 9.944, "c": 6.86}, "sites": [["Ca", "2g", 0, 0, 0.2448], ["Ca", "2h", "1/3", "2/3", 0.2512], ["Ca", "3j", 0.4591, 0.1013, 0], ["Ca", "3k", 0.3834, 0.3233, 0.5], ["V", "3j", 0.0862, 0.72, 0], ["V", "3k", 0.0264, 0.3044, 0.5], ["O", "1e", "2/3", "1/3", 0], ["O", "3j", 0.0241, 0.8504, 0], ["O", "3j", 0.19, 0.4749, 0], ["O", "3k", 0.076, 0.8802, 0.5], ["O", "3k", 0.1582, 0.4981, 0.5], ["O", "6l", 0.0215, 0.6002, 0.1979], ["O", "6l", 0.3436, 0.097, 0.3069]], "relaxed_in": "r²SCAN", "starting_structure": "a calculated one from the Materials Project"}, "ground_state": {"method": "r²SCAN", "program": "dft", "energy_above_hull_meV_per_atom": 0, "magnetic_order": "none"}, "notes_on_the_results": {"notes": ["Electrons, whose edge lies at A: 74 mₑ in the ab plane and 11.3 along c, with a harmonic mean of 25.9. Their density-of-states mass, with all bands and valleys, is 13.6 mₑ. At the edge's own wavevector, the next band lies 0.11 eV higher. Among the states within 0.1 eV of the edge, that vertical distance falls to about 0.02 eV.", "Holes, whose edge lies at M: 1300 mₑ in the ab plane and 11.5 along c, with a harmonic mean of 33.9. Their density-of-states mass, with all bands and valleys, is 14.7 mₑ. At the edge's own wavevector, the next band lies 0.27 eV lower. Among the states within 0.1 eV of the edge, that vertical distance falls to about 0.18 eV.", "The remaining notes are on the crystal's structure and ground state.", "The crystal's relaxation began in space group P3 with 41 atoms in the primitive cell, and ended within 0.03 Å of the higher symmetry of space group P-6.", "Learned potentials relaxed some other structures of this formula and put them higher, and DFT didn't calculate them, so one may still be lower."], "on_the_method": {"known_error": "We have no test on bands as narrow as its electrons' and holes', whose masses depend strongly on the functional, and whose real carriers often hop as small polarons."}}, "run_times": {"this_property": ["r²SCAN single point with band energies, 4 runs (41 atoms, 18 k-points): from 22 s (bands at 20 k-points) to 5.0 min (bands at 320 k-points) on 16 vCPUs (AMD EPYC), summing to 10 min.", "r²SCAN single point with band energies (41 atoms, 18 k-points, bands at 1 k-point): 40 s on 4 vCPUs (Intel Xeon).", "BoltzTraP2, band interpolation and Boltzmann transport (41 atoms, 15 bands, 52 irreducible k-points): 4 s on 4 vCPUs (AMD EPYC).", "Together these used 2.8 vCPU-hours."]}}